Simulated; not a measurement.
{"formula": "Y2CoNi3As4", "space_group": "P-4m2", "property": "relaxed structure and formation energy", "method": {"name": "r²SCAN", "program": "dft", "known_error": "On magnetic metals in our tests, it missed measured formation enthalpies by 0.08 eV per atom and volumes by 2% on average. Its competing phases and elements may have used any of our builds. Put on one zero, their energies agreed within 0.13 meV per atom in nine of ten, but about one magnetic run in fifty ended in another state."}, "notes": ["A learned potential took the relaxation's first steps, and DFT finished it. No distortion of lower symmetry was looked for, except any that an order of spins or orbitals brings, so the crystal may be unstable against one.", "The hull is built from a list of measured and predicted phases of these elements, in the same method. Most of those were relaxed by a learned potential and then loosely by DFT, which in a few left the potential's cell as it was.", "In our tests the cohesive energies of 22 transition metals missed by 0.4 eV per atom on average, and a compound carries its elements' errors in proportion.", "The states at the Fermi level are averaged over about 0.1 eV.", "A label such as Ni1 counts that element's sites, in the structure's order.", "Our list of phases has no other structure of this formula, so none was compared.", "r²SCAN puts the magnetic metals Cr, Fe and Co too low in energy beside many of their compounds, so one that has been made can seem unstable, most of all where that element is among its competing phases. In our tests, the formation energies of CoSb, Co₂P, Zr₂Co, HfCo₂, FeGe, FeSi and Cr₃Si lay about 0.1 to 0.2 eV per atom above measured ones, but those of Pt's alloys with Cr or Fe (CrPt₃, FePt, FePt₃ and Fe₃Pt) lay about as far below.", "r²SCAN can give a metal moments that are too large, or that the real one lacks, and can choose the wrong order."], "caution": "Some of these results are doubtful; see the notes after them.", "values": {"formation_energy_eV_per_atom": -0.812, "energy_above_hull_meV_per_atom": 65, "cohesive_energy_eV_per_atom": 4.65, "band_gap_eV": 0.0, "states_at_fermi_level_per_eV_per_atom": 0.24, "unenhanced_sommerfeld_coefficient_mJ_per_K2_per_mol_of_atoms": 0.56, "density_g_per_cm3": 7.44, "volume_Å3_per_atom": 15.9, "magnetic_order": "ferromagnetic", "kind_of_order_is_decided_in_this_method": false, "net_moment_μB_per_formula_unit": 1.54, "dimensions_of_bonding": 3, "is_polar": false, "nearest_neighbours_Å": {"Ni–As": 2.32, "Co–As": 2.41, "Y–As": 3.09}, "neighbours": {"Y": "8 As (4 at 3.09 and 4 at 3.15 Å), 2 Co at 3.11 Å and 6 Ni (2 at 3.11 and 4 at 3.16 Å) [1 more As at 3.60 Å]", "Co": "4 As at 2.41 Å, 4 Ni at 2.90 Å and 4 Y at 3.11 Å [CoAs₄ tetrahedron, angles 106 to 117°]", "Ni1": "4 As at 2.41 Å, 4 Co at 2.90 Å and 4 Y at 3.11 Å [NiAs₄ tetrahedron, angles 106 to 117°]", "Ni2": "5 As (1 at 2.32 and 4 at 2.35 Å) and 4 Y at 3.16 Å [distorted NiAs₅ square pyramid]", "As1 and As2": "4 Ni at 2.35 Å and 4 Y at 3.15 Å", "As3": "3 Ni (1 at 2.32 and 2 at 2.41 Å), 2 Co at 2.41 Å and 4 Y at 3.09 Å"}, "shortest_distances_of_other_pairs_Å": {"Ni–Ni": 3.69}, "lowest_mixture_of_other_formulas": [{"formula": "Ni11As8", "space_group": "P4_12_12", "share_of_atoms": 0.435, "formation_energy_eV_per_atom": -0.309, "structure_is_from": "the Materials Project"}, {"formula": "YAs", "space_group": "Fm-3m", "share_of_atoms": 0.371, "formation_energy_eV_per_atom": -1.816, "structure_is_from": "the Materials Project"}, {"formula": "Co", "share_of_atoms": 0.1}, {"formula": "Y6Ni20As13", "space_group": "P-6", "share_of_atoms": 0.094, "formation_energy_eV_per_atom": -0.731, "structure_is_by_analogy": true}], "energy_above_that_mixture_meV_per_atom": 65}, "structure": {"cell": {"a": 4.102, "c": 9.451}, "sites": [["Y", "2g", 0, 0.5, 0.2476], ["Co", "1a", 0, 0, 0], ["Ni", "1b", 0.5, 0.5, 0], ["Ni", "2g", 0, 0.5, 0.6209], ["As", "1c", 0.5, 0.5, 0.5], ["As", "1d", 0, 0, 0.5], ["As", "2g", 0, 0.5, 0.8664]], "relaxed_in": "r²SCAN", "before_relaxation": {"source": "a calculated one from the Alexandria database", "space_group": "P-4m2", "cell": {"a": 4.115, "c": 9.564}, "sites": [["Y", "2g", 0, 0.5, 0.2471], ["Co", "1a", 0, 0, 0], ["Ni", "1b", 0.5, 0.5, 0], ["Ni", "2g", 0, 0.5, 0.6244], ["As", "1c", 0.5, 0.5, 0.5], ["As", "1d", 0, 0, 0.5], ["As", "2g", 0, 0.5, 0.8686]]}}, "notes_on_the_results": {"notes": ["Through its 8 As, Y shares faces with 4 Y and 5 Ni, edges with 4 Y, 2 Co and 2 Ni, and corners with 4 Y, 4 Co and 8 Ni. Through its 4 As, Co shares edges with 4 Y and 4 Ni, and corners with 8 Y, 4 Co (Co–As–Co 117°) and 4 Ni. Through its 4 As, Ni1 shares edges with 4 Y and 4 Co, and corners with 8 Y and 8 Ni (Ni–As–Ni 117 to 122°). Through its 5 As, Ni2 shares faces with 5 Y, edges with 4 Ni, and corners with 4 Y, 2 Co and 6 Ni (Ni–As–Ni 122°).", "The formation energy is relative to hcp Y (ferromagnetic in r²SCAN, unlike the real metal; the moments lower that metal by about 40 meV per Y atom), ferromagnetic fcc Co (lower in r²SCAN than its usual form), ferromagnetic fcc Ni and black As (not its usual form).", "The magnetic order is undecided, since the lowest states are too close to rank with confidence."]}, "run_times": {"relaxation_and_ground_state": ["The learned potential PET-OMat, first guess at the structure, which DFT may not use (10 atoms): 14 s on 4 vCPUs (Intel Xeon).", "r²SCAN single point, 7 runs (10 atoms): from 16 s (64 k-points, spin-polarised) to 33 s (392 k-points, spin-polarised, light settings) on 4 vCPUs (AMD EPYC), summing to 3.0 min.", "r²SCAN single point, 8 runs (spin-polarised): from 13 s (10 atoms, 576 k-points) to 52 s (40 atoms, 96 k-points, light settings) on 16 vCPUs (AMD EPYC), summing to 3.8 min.", "r²SCAN relaxation (10 atoms, 256 k-points, spin-polarised, 6 steps): 21 s on 16 vCPUs (AMD EPYC).", "r²SCAN single point with band energies (10 atoms, 576 k-points, bands at 148 k-points, spin-polarised): 28 s on 16 vCPUs (AMD EPYC).", "Together these used 87 vCPU-minutes."]}}